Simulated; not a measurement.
{"formula": "CsCl2", "space_group": "I4/mmm", "property": "electric field gradients and quadrupole couplings", "method": {"name": "r²SCAN+rVV10", "program": "dft", "known_error": "In our tests on 74 crystals, 83 quadrupole couplings of various elements lay typically 10% from the measured ones, and within 25% four times in five, though small ones can be far off."}, "notes": ["The gradients are for atoms at rest. Vzz is the tensor's principal value of largest size. A coupling is the size of eQVzz/h, for the isotope's tabulated quadrupole moment Q (Stone, IAEA, INDC(NDS)-0833, 2021). A site's number counts its element's sites in the structure's order.", "The remaining notes are on the crystal's structure and ground state.", "The gap of a halide in r²SCAN+rVV10 is typically 25 to 35% too narrow, by our tests."], "structure": {"cell": {"a": 4.676, "c": 20.34}, "sites": [["Cs", "4e", 0, 0, 0.1449], ["Cl", "4e", 0, 0, 0.3125], ["Cl", "4e", 0, 0, 0.4461]], "relaxed_in": "r²SCAN+rVV10", "starting_structure": "a calculated one from the Open Quantum Materials Database"}, "values": {"sites": {"Cs": {"Vzz_1e21_V_per_m2": 3.71, "asymmetry": 0.0, "isotope": "133Cs", "quadrupole_coupling_size_MHz": 0.308, "highest_NQR_line_MHz": 0.066}, "Cl1": {"Vzz_1e21_V_per_m2": 9.42, "asymmetry": 0.0, "Vzz_axis": "along c (towards a neighbouring Cl)", "isotope": "35Cl", "quadrupole_coupling_size_MHz": 18.6, "highest_NQR_line_MHz": 9.31}, "Cl2": {"Vzz_1e21_V_per_m2": 44.4, "asymmetry": 0.0, "Vzz_axis": "along c (towards a neighbouring Cl)", "isotope": "35Cl", "quadrupole_coupling_size_MHz": 87.8, "highest_NQR_line_MHz": 43.9}}}, "ground_state": {"method": "r²SCAN+rVV10", "program": "dft", "energy_above_hull_meV_per_atom": 28, "magnetic_order": "none"}, "notes_on_the_results": {"notes": ["By Löwdin's projections, Cl1's p orbital along the axis of Vzz holds 1.70 electrons, and the two across it 1.85 each on average; Cl2's p orbital along the axis of Vzz holds 1.20 electrons, and the two across it 1.94 each on average. These counts move charge from anions to cations, so they compare only between sites with like neighbours, and to about 0.03 electron. In our tests such counts followed large changes of a gradient, but not always those of about 10%.", "The remaining notes are on the crystal's structure and ground state.", "The crystal's relaxation began in space group C2/m with 6 atoms in the primitive cell, and ended within 0.03 Å of the higher symmetry of space group I4/mmm."]}, "run_times": {"this_property": ["r²SCAN+rVV10 single point with electric field gradients (6 atoms, 160 k-points): 29 s on 4 vCPUs (Intel Xeon).", "r²SCAN+rVV10 single point (6 atoms, 160 k-points): 34 s on 4 vCPUs (Intel Xeon).", "Together these used 4.2 vCPU-minutes."]}}